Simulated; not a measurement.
{"formula": "BaLa2Cr2O7", "space_group": "I4/mmm", "property": "orbital make-up of the electronic states", "method": {"name": "r²SCAN+U (U = 1 eV on Cr), with Löwdin's projections of the states", "program": "our DFT code", "known_error": "In our tests on eleven compounds of Cr to Ni, VASP's U, which acts on other orbitals than our DFT code's, gave the d states 1 to 9 points more of the valence edge, in one made the lowest empty state another band's, and moved the d states' centre up by up to 0.4 eV and the anion's p down by up to 0.6 in the five where those were compared, while another choice of orbitals often changes a share by 10 to 60% of itself."}, "notes": ["Our DFT code projects the states on free atoms' orbitals, made orthogonal by Löwdin's method, and our own script averages over energy, so counts and shares are approximate.", "A shell's centre is the mean energy of the middle 80% of its filled states, over all its element's atoms, and its marks are the means around their 10% and 90% points. Its count includes its share of the bonds, so a formally empty shell has one too.", "What a shell has below the lowest energy that is counted, as in the 2s bands of N, O and F, is left out, so its count can be short.", "Energies are from the valence-band top, and states are counted down to −12 eV, or −17 for Ba 5p. A shell may have gaps between its marks, so its centre is a mean and needn't be a level. Weight in a distant band can pull a mark far out, and the centre too.", "The U lowers the filled states of the shell that it acts on and raises the empty ones, so these figures depend on its size.", "The shares of the highest filled and the lowest empty state are means over any states that are degenerate with them. Those within 0.3 eV can differ, since a flatter band nearby can outweigh that state.", "The rest of the states lies in shells that aren't named, such as most elements' outer s, or in no orbital, as between the atoms. Most metals' empty p shells aren't projected on, so their neighbours' counts and shares take in part of that weight.", "The empty d shell of Ba is projected on for the shares, and not for the counts.", "The d shells of Ba and La are wide enough to take in part of the neighbours' states, so their weight in the filled states can be too high.", "The f shell of La is empty in the free atom, so its count is mixed in from other states, and its weight in the filled states depends much on the projection.", "r²SCAN puts the empty f levels of La too low, so their share of the lowest empty states can be too high.", "These states are calculated without spin–orbit coupling, which would split Ba 5p.", "The remaining notes are on the crystal's structure and ground state.", "In our tests on oxides, the gap in r²SCAN with a U missed measured ones by 0.5 eV on average, and was about as often too wide as too narrow.", "r²SCAN+U can choose the wrong magnetic order, or give one to a crystal that really has none."], "values": {"filled_shells": {"Ba 5p": {"electrons_per_atom": 5.9, "centre_eV": -11.17, "lower_mark_eV": -11.4, "upper_mark_eV": -9.3}, "La 5d": {"electrons_per_atom": 1.2, "centre_eV": -3.48, "lower_mark_eV": -5.0, "upper_mark_eV": -1.8}, "La 4f": {"electrons_per_atom": 0.2, "centre_eV": -2.65, "lower_mark_eV": -4.5, "upper_mark_eV": -1.3}, "Cr 3d": {"electrons_per_atom": 4.1, "centre_eV": -2.43, "lower_mark_eV": -4.7, "upper_mark_eV": -0.3}, "O 2p": {"electrons_per_atom": 5.0, "centre_eV": -3.04, "lower_mark_eV": -4.8, "upper_mark_eV": -1.3}}, "shares_within_0.3_eV_of_the_valence_band_top_percent": {"Cr 3d": 52, "O 2p": 42, "La 5d": 2, "Ba 5d": 1, "La 4f": 1, "the rest": 2}, "shares_within_0.3_eV_of_the_conduction_band_bottom_percent": {"La 5d": 51, "La 4f": 35, "O 2p": 6, "Cr 3d": 2, "Ba 5d": 2, "the rest": 4}, "shares_of_the_highest_filled_state_percent": {"O 2p": 50, "Cr 3d": 46, "La 4f": 1, "the rest": 3}, "shares_of_the_lowest_empty_state_percent": {"La 5d": 54, "La 4f": 31, "Ba 5d": 4, "O 2p": 4, "Cr 3d": 2, "the rest": 5}}, "structure": {"cell": {"a": 3.937, "c": 20.3}, "sites": [["Ba", "2a", 0, 0, 0], ["La", "4e", 0, 0, 0.1809], ["Cr", "4e", 0, 0, 0.402], ["O", "2b", 0, 0, 0.5], ["O", "4e", 0, 0, 0.298], ["O", "8g", 0, 0.5, 0.1053]], "relaxed_in": "r²SCAN+U (U = 1 eV on Cr)", "starting_structure": "a guess, made by putting other elements into another crystal's structure, and relaxing or resizing it with learned potentials"}, "ground_state": {"method": "r²SCAN+U", "program": "our DFT code", "energy_above_hull_meV_per_atom": 0, "magnetic_order": "antiferromagnetic"}, "notes_on_the_results": {"notes": ["The highest energy at which Ba 5p holds most of the states is −10.81 eV, and the next band begins 4.65 eV above that."]}, "run_times": {"this_property": ["Our DFT code, r²SCAN+U single point with density of states, 2 runs (24 atoms, 5×5×5 k-mesh, 1,210-point k-mesh for the density of states, spin-polarised): 2.3 to 2.4 min each on 16 vCPUs (AMD EPYC).", "Of these, the runs added for the analysis of the shells (methods run: r²SCAN+U) used 38 vCPU-minutes.", "Of these, the runs added for the analysis of the band edges (methods run: r²SCAN+U) used 37 vCPU-minutes.", "A calculation may also rest on runs that weren't added for it."]}}